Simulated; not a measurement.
{"formula": "MoSe2", "space_group": "P6_3/mmc", "property": "point defect", "of": {"defect": "Nb on Mo's site"}, "method": {"name": "r²SCAN+rVV10 supercell at one k-point, searched from several starting structures in PBEsol, corrected for its size, and set against HSE06's band edges", "program": "VASP 6.6.1, with our DFT code for the band edges and the permittivity, and pydefect 0.10.1 for the correction", "known_error": "Twenty-four acceptors' levels were 0.26 eV from measured ones on average, and mostly too deep; formation energies were 0.5 eV off for Schottky and Frenkel pairs, nearly all in halides, and a like calculation of neutral oxygen vacancies was 0.8 eV off."}, "notes": ["Charges from +1 to −1 were calculated, in a supercell of 54 atoms whose images lie 9.9 Å apart. There, at one mean-value k-point, away from Γ, VASP relaxed nine defect structures with PBEsol, and then, with r²SCAN+rVV10, the best at each charge that the defect held. A relaxation stops, often at its first step in the second functional, once it is predicted to gain under 4 meV more in the first or 8 meV in the second, and that gain is counted. One that runs out of steps may have up to 50 meV left. The size correction (after Kumagai and Oba) uses a static permittivity of 6.5 to 16.3 by axis.", "Where Nb has a partly filled d or f shell, its levels are less sure, since r²SCAN misplaces such a shell.", "Only the nearest neighbours are listed, so longer bonds may be left out.", "The remaining notes are on the crystal's structure and ground state.", "A real form can lie above another if it is made at high pressure or temperature. DFT can also misrank two forms, as r²SCAN puts rutile above anatase, and hcp Co above bcc."], "caution": "Some of these results are doubtful; see the notes after them.", "structure": {"cell": {"a": 3.309, "c": 13.224}, "sites": [["Mo", "2b", 0, 0, 0.25], ["Se", "4f", "1/3", "2/3", 0.1248]], "relaxed_in": "r²SCAN+rVV10", "starting_structure": "a calculated one from the Materials Project"}, "values": {"host_band_gap_eV": 1.48, "stable_charges": [0, -1], "transition_levels": [{"charges": "0/-1", "above_valence_band_eV": 0.09, "below_conduction_band_eV": 1.39, "kind": "shallow acceptor"}], "formation_energy_with_fermi_level_at_valence_band_top_eV": {"0": 0.42, "-1": 0.51}, "formation_energy_with_fermi_level_in_mid_gap_eV": -0.22, "growth_for_these_energies": {"favours_the_defect": "most", "chemical_potentials_from_elements_at_0_K_eV": {"Nb": -1.6, "Mo": -0.81}, "in_equilibrium_with": ["solid NbSe₂ from the Materials Project"]}}, "ground_state": {"method": "r²SCAN+rVV10", "program": "our DFT code", "energy_above_hull_meV_per_atom": 6, "magnetic_order": "none"}, "notes_on_the_results": {"notes": ["The perfect crystal gains by a distortion that a defect or a carrier set off in another calculation, so it is probably unstable at 0 K, and these numbers are for the undistorted form.", "Aligned by the mean electrostatic potential, HSE06's valence-band top lies 0.22 eV below r²SCAN+rVV10's, and its conduction-band bottom 0.20 eV above r²SCAN+rVV10's, whose gap is 1.05 eV with the supercell's settings. Unless it is said below, a deep level stays put while those edges move, so its depth changes by that edge's shift.", "The level (0/−1) is shallow: no deeper state of its hole was found by a search that began in PBEsol, and a hydrogen-like model with a calculated band mass of 0.96 free-electron masses binds it by roughly 0.09 eV.", "At a charge of −1, it has 6 Se at 2.57 Å, where Mo had 6 Se at 2.53 Å.", "With the Fermi level at the valence-band top, the formation energy is 0.60 eV at a charge of +1. By these runs that charge is never stable, and in a larger cell the defect may not keep it.", "With the Fermi level less than 0.96 eV below the conduction-band bottom its energy is below zero, so it would form until it had pushed the Fermi level back.", "The remaining notes are on the crystal's structure and ground state.", "The crystal lies 6 meV per atom above another structure of this formula, one from the Materials Project in space group R3m.", "At its size, the gap in r²SCAN+rVV10 is typically 20 to 40% too narrow, by our tests, and can be under half the real one."]}, "run_times": {"this_property": ["Our DFT code, r²SCAN single point, 2 runs (6 atoms): 4 s (98 k-points) and 5 s (363 k-points) on 4 vCPUs (Intel Xeon).", "Our DFT code, r²SCAN single point with band energies, 4 runs (6 atoms): from 3 s (98 k-points, bands at 22 k-points) to 7 s (98 k-points, bands at 70 k-points) on 4 vCPUs, summing to 19 s.", "Our DFT code, HSE06 single point with band energies (6 atoms, 128 k-points, bands at 3 k-points): 32 s on 16 vCPUs (AMD EPYC).", "Our DFT code, r²SCAN DFPT Γ-point phonons, permittivity and Born charges with their ground state (6 atoms, 128 k-points, 128-point k-mesh for the density and further k-points of its own for the field's response): 53 s on 4 vCPUs (AMD EPYC).", "pydefect, finite-size charge corrections, 9 runs: 2 s each on 4 vCPUs (AMD EPYC), summing to 18 s.", "Its runs, timed or not, include those on the perfect crystal, and any on an element, but not those behind its hull of competing phases."]}}